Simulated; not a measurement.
{"formula": "ScPtZn11", "space_group": "C2/m", "property": "plasma frequency and Fermi velocity", "method": {"name": "r²SCAN", "program": "The DFT code and BoltzTraP2 26.3.1", "known_error": "In our tests on 28 metals, its plasma frequencies missed the measured ones by 13% in the median and were mostly too high, most of all in the magnets Fe and FeSn, at 1.7 and 2.6 times the measured."}, "notes": ["BoltzTraP2 interpolated the bands from 14144 irreducible k-points. The sums over the Fermi surface are at 300 K, without spin–orbit coupling. The plasma frequency is Drude's, unscreened. All electrons are taken to have one mean free path λ, which isn't calculated. Correlations that make electrons heavier are left out."], "structure": {"cell": {"a": 5.073, "b": 12.389, "c": 6.63, "beta": 111.74}, "sites": [["Sc", "2a", 0, 0, 0], ["Pt", "2c", 0, 0, 0.5], ["Zn", "2d", 0, 0.5, 0.5], ["Zn", "4e", 0.25, 0.25, 0], ["Zn", "8j", 0.1011, 0.3928, 0.21], ["Zn", "8j", 0.1663, 0.1753, 0.351]], "relaxed_in": "r²SCAN", "starting_structure": "a calculated one from the Alexandria database"}, "values": {"plasma_frequency_eV": 5.15, "rms_fermi_velocity_1e5_m_per_s": 6.7, "resistivity_times_mean_free_path_1e-16_ohm_m2": 13.3, "lowest_plasma_frequency_eV": 4.82, "highest_plasma_frequency_eV": 5.55, "resistivity_times_mean_free_path_along_best_axis_1e-16_ohm_m2": 11.8, "resistivity_times_mean_free_path_along_worst_axis_1e-16_ohm_m2": 14.6}, "ground_state": {"method": "r²SCAN", "program": "dft", "energy_above_hull_meV_per_atom": 25, "magnetic_order": "none"}, "notes_on_the_results": {"notes": ["The plasma frequency is 5.55 eV at 2° from [10−1], 5.04 at 15° from [101] and 4.82 along b, with a root mean square of 5.15. On their own k-mesh, these sums have 0.34 states per eV and atom at the Fermi level.", "The resistivity times λ is 11.8 × 10⁻¹⁶ Ω m² at 3° from [10−1], 13.8 at 14° from [101] and 14.6 along b, with a harmonic mean of 13.3."]}, "run_times": {"this_property": ["r²SCAN single point with band energies, 21 runs (13 atoms, 240 k-points): from 14 s (bands at 124 k-points) to 93 s (bands at 2,020 k-points) on 16 vCPUs (AMD EPYC), summing to 15 min.", "BoltzTraP2, band interpolation and Boltzmann transport, 4 runs (13 atoms, 7 bands): from 7 s (124 irreducible k-points) to 28 s (2,390 irreducible k-points) on 4 vCPUs (Intel Xeon), summing to 53 s.", "BoltzTraP2, band interpolation and Boltzmann transport, 2 runs (13 atoms, 7 bands): 2.1 min (6,538 irreducible k-points) and 9.1 min (14,144 irreducible k-points) on 32 vCPUs.", "Together these used 10 vCPU-hours."]}}